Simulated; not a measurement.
{"formula": "RbK2Zn2F7", "space_group": "I4/mmm", "property": "phonon spectrum", "method": {"name": "harmonic phonons by finite displacements in r²SCAN", "program": "The DFT code for the forces and phonopy 4.13 for the interpolation, with our own scripts for the force constants and sums", "known_error": "In our tests of r²SCAN on insulators without moments, the highest optical frequency at Γ, without any longitudinal shift, was typically 1.3% from the measured one (91 crystals) and the entropy at 298 K 1.2% (62), with nine in ten within about 6 and 4%, but one soft polar mode was 30% too low."}, "notes": ["The force constants are from frozen waves at 10 distinct wavevectors, on a superlattice that is at least 11 Å across.", "The LO–TO splitting is from Born charges and ε∞ found by perturbation theory with r²SCAN.", "The optical frequencies at Γ are without the shift of the longitudinal modes.", "The sums over the modes are given whether or not the crystal survives to each temperature, and leave out anharmonicity and thermal expansion.", "An instability between the calculated wavevectors could be missed, as could a weak one to a uniform strain.", "The Debye temperature is that of a Debye spectrum with the same mean frequency, and can lie far from the usual one, which rests on the sound waves.", "The dispersion's lines are in the reciprocal axes of the conventional cell, and run from Γ up to the wave that doubles the primitive cell. At ζ = 0 the longitudinal modes have their shift for that direction.", "Wavevectors q are in the reciprocal axes of the conventional cell.", "The remaining notes are on the crystal's structure and ground state.", "The gap of a halide in r²SCAN is typically 25 to 35% too narrow, by our tests."], "values": {"has_imaginary_modes": false, "highest_frequency_cm-1": 500, "optical_frequencies_at_gamma_cm-1": [68, 68, 94, 94, 120, 120, 121, 121, 125, 140, 152, 152, 157, 157, 163, 176, 187, 192, 192, 192, 198, 198, 208, 208, 239, 296, 364, 394, 399, 399, 401, 401, 405], "highest_longitudinal_frequency_at_gamma_cm-1": 459, "frequencies_at_zone_boundary_cm-1": {"q = (0, 0, 1)": [27, 27, 56, 56, 66, 96, 100, 100, 118, 118, 122, 122, 132, 150, 150, 158, 158, 172, 187, 192, 192, 192, 197, 198, 198, 208, 208, 293, 295, 379, 399, 399, 401, 401, 426, 434], "q = (1/2, 1/2, 0)": [92, 97, 101, 103, 104, 104, 107, 120, 121, 122, 123, 125, 141, 144, 149, 162, 180, 184, 187, 221, 223, 243, 245, 247, 248, 249, 256, 257, 260, 266, 266, 271, 333, 360, 491, 500], "q = (1/2, 0, 1/2)": [94, 94, 95, 96, 97, 99, 99, 106, 113, 123, 131, 134, 149, 161, 162, 163, 172, 187, 197, 197, 199, 200, 206, 208, 227, 234, 255, 270, 276, 305, 337, 368, 394, 396, 448, 460]}, "dispersion_cm-1": {"(ζ, 0, 0)": {"ζ = 0": [0, 0, 0, 68, 68, 94, 94, 120, 121, 121, 125, 133, 140, 152, 156, 157, 157, 163, 176, 187, 192, 192, 197, 198, 198, 208, 239, 293, 296, 364, 394, 399, 399, 401, 405, 459], "ζ = 1/2": [94, 94, 95, 96, 98, 98, 100, 106, 112, 124, 131, 135, 146, 161, 163, 164, 172, 187, 196, 199, 199, 200, 205, 209, 229, 232, 259, 263, 281, 303, 337, 368, 394, 396, 448, 460], "ζ = 1": [27, 27, 56, 56, 66, 96, 100, 100, 118, 118, 122, 122, 132, 150, 150, 158, 158, 172, 187, 192, 192, 192, 197, 198, 198, 208, 208, 293, 295, 379, 399, 399, 401, 401, 426, 434]}, "(ζ, ζ, 0)": {"ζ = 0": [0, 0, 0, 68, 68, 94, 94, 120, 121, 121, 125, 133, 140, 152, 156, 157, 157, 163, 176, 187, 192, 192, 197, 198, 198, 208, 239, 293, 296, 364, 394, 399, 399, 401, 405, 459], "ζ = 1/4": [68, 74, 90, 103, 105, 107, 110, 111, 115, 120, 128, 137, 145, 156, 158, 166, 167, 169, 191, 195, 200, 209, 215, 218, 219, 235, 254, 270, 289, 290, 345, 347, 360, 362, 480, 484], "ζ = 1/2": [92, 97, 101, 103, 104, 104, 107, 120, 121, 122, 123, 125, 141, 144, 149, 162, 180, 184, 187, 221, 223, 243, 245, 247, 248, 249, 256, 257, 260, 266, 266, 271, 333, 360, 491, 500]}, "(0, 0, ζ)": {"ζ = 0": [0, 0, 0, 68, 68, 94, 94, 120, 120, 121, 121, 126, 140, 152, 152, 157, 157, 176, 178, 187, 192, 192, 192, 198, 198, 208, 208, 291, 296, 393, 399, 399, 401, 401, 405, 443], "ζ = 1/2": [18, 18, 39, 62, 62, 97, 97, 115, 119, 119, 122, 122, 135, 151, 151, 158, 158, 172, 187, 191, 192, 192, 192, 198, 198, 208, 208, 292, 296, 384, 399, 399, 401, 401, 416, 440], "ζ = 1": [27, 27, 56, 56, 66, 96, 100, 100, 118, 118, 122, 122, 132, 150, 150, 158, 158, 172, 187, 192, 192, 192, 197, 198, 198, 208, 208, 293, 295, 379, 399, 399, 401, 401, 426, 434]}}, "density_of_states": {"bin_width_cm-1": 40, "percent_of_modes": [0, 3, 21, 17, 16, 14, 8, 5, 4, 6, 0, 3, 2]}, "mean_frequency_cm-1": 205, "mean_frequency_by_element_cm-1": {"Rb": 107, "K": 131, "Zn": 194, "F": 243}, "debye_temperature_of_the_mean_frequency_K": 393, "widest_gap_cm-1": 0, "zero_point_energy_meV_per_atom": 38.1, "vibrational_free_energy_meV_per_atom": {"50 K": 38, "100 K": 35, "200 K": 19, "298 K": -7, "600 K": -128, "1000 K": -348}, "vibrational_entropy_J_per_K_mol_atoms": {"50 K": 2.4, "100 K": 9.0, "200 K": 21.0, "298 K": 29.7, "600 K": 46.2, "1000 K": 58.8}, "isochoric_heat_capacity_J_per_K_mol_atoms": {"50 K": 5.7, "100 K": 13.7, "200 K": 20.5, "298 K": 22.7, "600 K": 24.3, "1000 K": 24.7}, "isochoric_specific_heat_at_298_K_J_per_g_K": 0.636, "mean_on_site_force_constant_N_per_m": {"Rb": 63, "K": 44, "Zn": 174, "F": 80}, "rms_displacement_along_one_axis_at_298_K_Å": {"Rb": 0.102, "K": 0.123, "Zn": 0.083, "F": 0.119}, "rms_displacement_along_one_axis_at_0_K_Å": {"Rb": 0.045, "K": 0.06, "Zn": 0.041, "F": 0.068}, "rms_displacement_by_axis_at_298_K_Å": {"Rb": {"c": 0.103, "perpendicular to c": 0.102}, "K": {"c": 0.105, "perpendicular to c": 0.132}, "Zn": {"c": 0.088, "perpendicular to c": 0.081}, "F": {"c": 0.114, "perpendicular to c": 0.122}}}, "structure": {"cell": {"a": 4.079, "c": 21.226}, "sites": [["Rb", "2a", 0, 0, 0], ["K", "4e", 0, 0, 0.1851], ["Zn", "4e", 0, 0, 0.4023], ["F", "2b", 0, 0, 0.5], ["F", "4e", 0, 0, 0.308], ["F", "8g", 0, 0.5, 0.0975]], "relaxed_in": "r²SCAN", "starting_structure": "a calculated one, made by putting other elements into a structure from the Materials Project or the Crystallography Open Database and relaxing it with the learned potential PET-OMat"}, "ground_state": {"method": "r²SCAN", "program": "dft", "energy_above_hull_meV_per_atom": 3, "magnetic_order": "none"}, "notes_on_the_results": {"notes": ["The zone's boundary is listed only where a wave doubles the cell. The softest mode there has 32% of its kinetic energy on Zn, 30% on F, 26% on Rb and 12% on K, and moves the atoms mostly perpendicular to c.", "The spectrum has no gap wider than 6 cm⁻¹."]}, "run_times": {"this_property": ["r²SCAN single point, 13 runs (12 atoms, 128 k-points): 14 to 50 s each on 4 vCPUs (Intel Xeon), summing to 7.1 min.", "r²SCAN single point, 63 runs: from 8 s (24 atoms, 64 k-points) to 60 s (48 atoms, 32 k-points) on 16 vCPUs, summing to 32 min.", "r²SCAN DFPT permittivity and Born charges with their ground state (12 atoms, 64 k-points, further k-points of its own for the field's response): 10 s on 16 vCPUs (Intel Xeon).", "phonopy, phonon spectrum and thermal properties from given force constants (12 atoms): 4 s on 4 vCPUs (AMD EPYC).", "phonopy, phonon density of states from given force constants (12 atoms): 3 s on 4 vCPUs (AMD EPYC).", "phonopy, phonon dispersion from given force constants (12 atoms): 2 s on 4 vCPUs (AMD EPYC).", "Together these used 9.1 vCPU-hours."]}}